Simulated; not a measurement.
{"what": "Modifying a surface, as before an etch: added O, on bare TiN(100)", "coverage": "2 O atoms in the cell, which is 2.8 per nm², or 1/4 for each (1×1) cell of the unreconstructed face", "series": "The coverage changes, through 1, 2, 4, 6, 8, 12 and 16 in the cell.", "method": "Plane-wave PAW DFT in our DFT code, with a smooth cutoff centred on 570 eV, a shifted 4×4 mesh, a dipole correction, and Gaussian smearing of 0.2 eV, extrapolated to zero. Slabs and gases were relaxed in r²SCAN+rVV10. RPBE and rev-vdW-DF2 are single points on the r²SCAN+rVV10 structures and lattice, and of those only rev-vdW-DF2 has dispersion. The cell keeps the untreated lattice, so a modified layer can be strained. Energies have no zero-point, thermal or spin–orbit terms, and none is a barrier. Each slab's energy had a search for lower electronic states, spin-polarised ones included. Each gas is the lowest of a few shapes, in each functional's own lowest spin, which needn't be the measured ground state.", "starting_surface": "Ti₃₂N₃₂, over 71.4 Å². The slab was cut from the bulk crystal, with 4 atomic layers. The lowest 2 are held at the bulk's places.", "search": "Basin hopping with short anneals, on the learned potentials PET-MAD-XS and PET-MAD-S (1.6), which have no spin, tried 5,743 structures, with the added atoms on the surface, in its bonds and beneath it. The lowest structures on like materials, at a lower coverage (repeated at other sites) and with other added elements were also tried here, first on a learned potential. The surface's own atoms could move, but none was added or lost. A structure didn't count if a molecule had come off, if two like added atoms had bonded, if one lay among the held atoms, or if it stood over 6 Å above the starting top. DFT calculated 5 of them and relaxed 2, with PET-MAD-S choosing the optimiser's steps. DFT ranked them without spin, apart from the few that had a search for lower states, and then tried 1 of the others again with spin. The lowest in this cell needn't be the real surface's form, nor one that it can reach.", "known_errors": "This surface's values haven't been checked against measurements. On elemental metals, r²SCAN+rVV10 overbound 14 measured adatoms by a mean 12% of their bonds (0.41 eV), and RPBE erred by 5%. Against nine measured enthalpies of reactions among main-group gases, the bare electronic energies were off by a mean 2% (0.16 eV) in r²SCAN+rVV10, 8% in RPBE, 5% in rev-vdW-DF2 and 2% in HSE06. Against four of tungsten's fluorides, which also lack spin–orbit coupling, r²SCAN+rVV10 overbound by a mean 7% (0.9 eV). Removal energies haven't been checked against measurements, and aren't etch rates. They can jump by several eV between coverages, with how well the hole heals. Of about 1,600 whose remaining atoms another calculation also reached, a fifth were over 10% lower with the rest in its lowest known form. RPBE's removal energies can be far below the others'. In one test each on Si, TiN and HfO₂, relaxing the slabs in RPBE at its own volume raised them by 1, 5 and 19% (up to 0.65 eV), which closed under a fifth of that difference. A second search, twice as hard and from another seed, ended over 0.05 eV a cell above or below the first in 3 of 78 plain overlayers, and in 33 of 76 rebuilt layers. Those 33 differed by a median 3% of the mean reaction energy (0.04 eV), and four by over 10%. On the same structures and one k-point, VASP differed from our DFT code by a mean 0.7% in both 173 reaction energies (0.01 eV) and 100 removal energies (0.03 eV). Lower structures can still have been missed. A rebuilt layer's shift of levels depends on the structure that its search ended in, which all the methods share. In 76 such layers a second search moved it by a mean 22% (0.24 eV) in r²SCAN+rVV10, and by up to 2 eV, with a change of sign. It moved 78 plain overlayers' shifts by a mean 4%, and seven of those by 0.05 to 0.5 eV. We relaxed six structures on this face again in r²SCAN+rVV10, on a slab with two more free layers. That raised their mean reaction energies by 1 to 5% (0.05 to 0.13 eV), and moved their changes of the work function by at most 4%.", "lowest_structure_in_r²SCAN+rVV10": "Back bonds broken in the cell: 2. Added atoms that lie beneath a neighbour: 0.", "reaction_energies_eV (negative is downhill)": [{"reaction": "1/2 O₂(g) → O(surface)", "mean_from_the_starting_surface": {"r²SCAN+rVV10": -3.12, "RPBE": -2.75, "rev-vdW-DF2": -2.89}, "methods_on_its_sign": "they agree", "mean_from_1_to_2_in_the_cell": {"r²SCAN+rVV10": -2.98, "RPBE": -2.61, "rev-vdW-DF2": -2.76}}, {"reaction": "O(g) → O(surface)", "mean_from_the_starting_surface": {"r²SCAN+rVV10": -5.96, "RPBE": -5.65, "rev-vdW-DF2": -5.97}, "methods_on_its_sign": "they agree"}, {"reaction": "H₂O(g) → O(surface) + H₂(g)", "mean_from_the_starting_surface": {"r²SCAN+rVV10": -0.64, "RPBE": -0.39, "rev-vdW-DF2": -0.47}, "methods_on_its_sign": "they agree"}], "taking_off_an_atom": {"about": "The energy to take one atom of the surface into the gas, alone or with ligands from within 5 Å. PET-MAD-S ranked up to 12 unlike atoms that have enough within that reach, mostly with only their own and the nearest others, and DFT relaxed what the easiest of those left behind. That had no further search, so each value is an upper bound on its reaction's energy in this cell. A lone atom was taken from a modified site. Bonds and moves are net changes, since a like atom can drop into the hole. Only these products were tried.", "from_this_surface": [{"leaves_as": "TiO(g)", "its_unpaired_electrons_in_r²SCAN+rVV10": 2, "energy_eV": {"r²SCAN+rVV10": 7.02, "RPBE": 5.98, "rev-vdW-DF2": 7.0}, "methods_on_the_sign": "they agree", "bonds_cut": {"Ti–N": 4}, "its_ligands": "It had 1 of its 1 ligand already.", "atoms_tried": 3, "largest_move_of_the_rest_Å": 0.09}, {"leaves_as": "TiO₂(g)", "its_unpaired_electrons_in_r²SCAN+rVV10": 0, "energy_eV": {"r²SCAN+rVV10": 6.68, "RPBE": 5.17, "rev-vdW-DF2": 6.16}, "methods_on_the_sign": "they agree", "bonds_cut": {"Ti–N": 5, "Ti–O": 2}, "net_bonds_gained_by_the_rest": {"Ti–N": 2}, "its_ligands": "It had none of its 2 ligands, and took 2 from other atoms.", "atoms_tried": 2, "largest_move_of_the_rest_Å": 0.62}, {"leaves_as": "NO(g)", "its_unpaired_electrons_in_r²SCAN+rVV10": 1, "energy_eV": {"r²SCAN+rVV10": 7.28, "RPBE": 5.91, "rev-vdW-DF2": 6.73}, "methods_on_the_sign": "they agree", "bonds_cut": {"Ti–N": 5, "Ti–O": 1}, "net_bonds_gained_by_the_rest": {"Ti–N": 1}, "its_ligands": "It had none of its 1 ligand, and took 1 from other atoms.", "atoms_tried": 1, "largest_move_of_the_rest_Å": 0.61, "with_the_rest_in_its_lowest_known_form": {"about": "Another calculation reached a lower structure of the remaining atoms, as the surface with N replaced by O (1 in the cell). Getting there from this one may take several hops, which weren't calculated.", "energy_eV": {"r²SCAN+rVV10": 5.15, "RPBE": 4.34, "rev-vdW-DF2": 4.57}}}], "from_the_starting_surface": [{"leaves_as": "Ti(g)", "its_unpaired_electrons_in_r²SCAN+rVV10": 4, "energy_eV": {"r²SCAN+rVV10": 8.52, "RPBE": 8.07, "rev-vdW-DF2": 9.17}, "methods_on_the_sign": "they agree", "bonds_cut": {"Ti–N": 5}, "atoms_tried": 1, "largest_move_of_the_rest_Å": 0.13}]}, "the_modified_layer": {"about": "All in r²SCAN+rVV10, as means over each group. For the surface's own atoms, two numbers are the values before and after the modification. Bonds are judged by distance. A back bond joins two of the starting surface's atoms, other than H and terminal groups, and counts as broken once it's 25% longer or another atom has gone into it. ICOHP (more negative for a stronger covalent bond, and not a bond energy) and the bond order ICOBI come from our DFT code's own, still provisional projection, and compare only between bonds of the same elements. Bader's charges are left out where their basins are in doubt. Löwdin's depend on the projection, and show only trends.", "added_atoms": [{"atoms": "2 O, bonded to 1 Ti", "height_over_those_Å": 1.62, "Bader_charge_e": -0.91, "Löwdin_charge_e": -0.5, "O–Ti": {"length_Å": 1.624, "ICOHP_eV": -11.06, "ICOBI": 2.08}}], "lowest_and_highest_added_atom_over_the_starting_top_Å": [2.08, 2.08], "mean_distance_to_the_nearest_like_added_atom_Å": {"O": 5.97}, "the_surface's_atoms": [{"atoms": "2 Ti, bonded to 1 O of the added atoms", "rise_Å": 0.61, "Bader_charge_e": [1.84, 2.0], "change_of_Löwdin_charge_e": 0.12, "back_bonds_an_atom": {"before": 5.0, "kept": 4.0, "broken": 1.0}, "kept_back_bonds": {"to": "N", "length_Å": [2.118, 2.198], "ICOHP_eV": [-3.39, -2.67], "ICOBI": [0.551, 0.41]}}], "broken_back_bonds_in_the_cell": 2}, "levels_eV": {"work_function_before_and_after": {"r²SCAN+rVV10": [2.8, 5.5], "RPBE": [2.63, 5.28], "rev-vdW-DF2": [3.19, 5.7]}, "its_change": {"r²SCAN+rVV10": 2.7, "RPBE": 2.65, "rev-vdW-DF2": 2.51}}, "other_structures": {"others_that_r²SCAN+rVV10_relaxed_to_within_0.01_to_0.2_eV_a_cell": 1}, "structure": {"about": "Relaxed in r²SCAN+rVV10, in Cartesian Å, and without its 32 deepest atoms.", "cell": [[8.449, 0.0, 0.0], [0.0, 8.449, 0.0], [0.0, 0.0, 26.0]], "added": ["O 0.00 4.23 10.46", "O 4.23 0.00 10.46"], "others": ["Ti 8.45 4.22 8.84", "Ti 4.22 0.00 8.84", "N 2.08 0.00 8.34", "N 6.31 4.22 8.34", "N 4.22 6.31 8.34", "N 0.00 2.08 8.34", "N 4.22 2.14 8.34", "N 0.00 6.36 8.34", "N 2.14 4.22 8.34", "N 6.36 0.00 8.34", "Ti 0.00 8.45 8.23", "Ti 4.22 4.22 8.23", "Ti 2.11 6.34 8.23", "Ti 2.11 2.11 8.23", "Ti 6.34 6.34 8.23", "Ti 6.34 2.11 8.23", "N 0.00 0.00 6.27", "N 4.22 4.22 6.27", "N 2.11 6.34 6.24", "N 2.11 2.11 6.24", "N 6.34 6.34 6.24", "N 6.34 2.11 6.24", "N 0.00 4.22 6.22", "N 4.22 0.00 6.22", "Ti 0.00 2.17 6.22", "Ti 4.22 6.39 6.22", "Ti 6.39 4.22 6.22", "Ti 2.17 0.00 6.22", "Ti 6.28 0.00 6.22", "Ti 2.06 4.22 6.22", "Ti 0.00 6.28 6.22", "Ti 4.22 2.06 6.22"]}, "run_times": ["r²SCAN+rVV10 relaxation of the starting surface in our DFT code, with other functionals' single points (64 atoms): 906 s on 16 vCPUs (AMD EPYC).", "r²SCAN+rVV10 relaxations of a gas in our DFT code, with other functionals' single points, 8 runs (1 to 3 atoms): 29 to 1,124 s each on 8 vCPUs (AMD EPYC).", "relaxations with the treatment undone, on the learned potential PET-MAD-S (1.6): 26 s on 32 vCPUs (Intel Xeon 6975P-C).", "r²SCAN+rVV10 relaxations of the surfaces that products leave behind, in our DFT code, with other functionals' single points, 2 runs (63 to 64 atoms): 399 to 1,555 s each on 32 vCPUs (AMD EPYC).", "basin hopping on the learned potentials PET-MAD-XS and PET-MAD-S (1.6), 2 runs (66 atoms): 687 to 849 s each on 16 vCPUs (AMD EPYC).", "r²SCAN+rVV10 relaxations of a coverage's candidates in our DFT code, with other functionals' single points, 2 runs (66 atoms): 691 to 1,081 s each on 32 vCPUs (AMD EPYC, Intel Xeon).", "relaxations with a learned potential, and not DFT, 3 runs (66 atoms): 1 s each on one shared H100.", "a look for atoms to remove, on the learned potential PET-MAD-S (1.6): 17 s on 32 vCPUs (AMD EPYC 9755)."]}